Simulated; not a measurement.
{"film": "amorphous In–Si oxide (In:Si = 5:1)", "defect": "an oxygen vacancy", "series": "Oxygen vacancies in amorphous In–Si oxide (In:Si = 5:1), from site to site", "method": "Plane-wave PAW DFT in our DFT code, at the one k-point (¼, ¼, ¼) and at the film's own fixed lattice. r²SCAN found the structures, with the middle of a smooth cutoff at 330 eV in the searches and then at 540 eV. HSE06, DD-PBE0 and HISS are single points at those structures, at 510 eV. DD-PBE0 has 1/ε∞ = 0.274 of exact exchange, by the film's calculated ε∞, and HISS is a double range-separated hybrid. An even number of electrons was relaxed without spin, and then tested for a lower magnetic state in r²SCAN, but in the hybrids only at saddles with a narrow gap. \"HSE06, relaxed\" is no single point, but has each structure converged again in HSE06. At each charge DFT relaxed starting structures about the site, and for a full shell that stayed there a learned potential proposed more. The lowest form at the site was taken, which needn't be the lowest in the cell. Where hops were searched, it then settled, step by step, into any lower minimum that it reaches with its electrons kept, either over less than 0.2 eV or, if that minimum is no hop away, by a way no higher than its lowest hop. Values are for the settled form unless they say otherwise. A vacancy lies at that O site of the perfect film which is left over when all O are matched to those by the least movement, so it can move while trapped electrons stay on some of the same metals. An ionised one often settles at another site, and its main level then includes that move. Annealing, which wasn't done, would let an ionised one find lower sites and the glass close up further about it, and so raise its levels. Where no other start held two electrons, some moved metals or an O by 1 to 3 Å to make room for them, and how fast such a form arises is unknown. A formation energy has the Fermi level at the conduction edge, counts O from ½O₂ and H from ½H₂ at rest, and has Kumagai and Oba's correction for a charge's images. A level (q/q′) is the Fermi level at which those charges tie. Levels are counted from the same method's conduction edge in the perfect cell, with its atoms at rest, so a negative one is in the gap and a positive one in the band. That edge is at Γ, from a 2×2×2 mesh. Electrons that spread over more than a quarter of the atoms are the band's, and give no value. Atoms' shares and charges, lengths and harmonic wavenumbers are r²SCAN's. A free energy adds the ideal gas and three modes for each atom that comes or goes, and no other change in the film's vibrations or edges. To see whether the glass itself had relaxed, each full shell's form was undone, with any missing O put back in the best of up to 25 holes. A form one hop away wasn't, and may include such a gain. It's the end of one of the lowest few hops, and others may end lower. A metal counts as bonded to O and to H within 2.65 and 2.45 Å for In and 2.15 and 1.95 Å for Si. A bond to O is broken or made if it passes that by 0.15 Å on both sides. Coordinates are in Å from the O, the vacant site, the H or the middle of two H.", "film's_making": "The film is modelled by 6 cubic and periodic cells of 155 atoms, with no surface and no hydrogen of their own. They're fully oxidised (In at +3, Si at +4), so no cation dopes them, and they have no carriers. A learned potential cooled each from a melt, at 30 K/ps from 1,900 to 700 K, at no pressure. Its cations began mixed at random, and cells so small can't show whether they would separate. r²SCAN relaxed the cells to zero pressure, though a cube keeps a shear stress, mostly of 1 to 2 GPa, and aged them: it put a vacancy (neutral, and +2) or a proton at each O, or a hydride beside each metal atom, relaxed, undid that and relaxed again, and kept forms that were over 0.04 eV lower with no O–O or metal–metal bond. A wider search can still find lower ones. A sputtered or ALD film isn't made so, and its structure may differ.", "known_errors": "A random sample of defects was repeated, across some tens of amorphous oxides of In or Sn with various other cations. At the same structures, 34 r²SCAN levels differed in VASP by 0.03 eV, and 70 formation energies by 0.05 (root mean squares; 2 and 4% of the gap). From each method's conduction edge, 136 levels lay on average 0.53 eV higher in r²SCAN than in the RPA with G₀W₀'s edge, and 0.38 higher in HSE06 (20 and 14% of G₀W₀'s gap). DD-PBE0's and HISS's differed from the RPA's by 2 and 4% of it (root mean squares), though their gaps are 19 and 23% wider. None of those was a one-electron level, or that of a hydroxyl's own search. The following tests are of the same methods in amorphous In–Ga–Zn oxides, and not in this film. At 34 sites r²SCAN's search was repeated with twice the effort and another seed. Of their 60 forms, 49 kept their energy within 0.05 eV. Seven came out lower, by up to 0.4 eV (about 30% of r²SCAN's gap), and four higher, by up to 0.75. Forms in five compositions were relaxed again in cells eight times as large, in r²SCAN at the lower cutoff and with no new search. Some bare vacancies then gave their electrons to the band, and fell by 0.4 to 1.5 eV (30% of r²SCAN's gap or more), so the small cell can hold forms that a film wouldn't. They were all three neutral ones whose filled level lay within 0.3 eV of the conduction edge, three of 13 from there to 0.7, and seven of nine at +1 within 0.6, but none of 13 deeper forms. With electrons kept at the defect, 39 levels moved by 0.05 eV (root mean square; 4% of that gap), and 81 formation energies by 0.06, but 20 others, in which more than five atoms move over 0.5 Å, by 0.18 (15%). Where the ionised vacancy barely stays at its site, how far it settles depends on the search. ", "lab_check": "Nothing that this method gives for defects in this film has been checked against measurements. Against six measured amorphous oxides with Sn or Mg, HSE06's gaps were on average 31% too narrow, and HISS's and DD-PBE0's 12 and 15% off (root mean squares). What follows is of the same method in oxides of In, Ga and Zn alone. We found no measured thermodynamic level or formation energy of this defect in an amorphous film, so those and their trends with composition are unchecked. In crystalline ZnO, each method makes the vacancy deep, with no stable +1 charge, as is observed. Its filled level's depth there was 32% (1.0 eV) less than its absorption peak's energy in HSE06, which misses our bar of 0.8 eV, and 9 to 11% less in DD-PBE0 and HISS. With no bar set, 53 neutral vacancies' filled levels in amorphous InGaZnO₄ were compared with the mean optical depths of states in two sorts of transistor, which were put down to vacancies only by comparison with DFT. On average HSE06's were 17 and 31% too shallow, DD-PBE0's 36 and 13% too deep, and HISS's within 15%. HSE06's gap of amorphous InGaZnO₄ is 21% under measured ones, and DD-PBE0's and HISS's are 8 to 9% over.", "cell": {"atoms": "In50 Si10 O95", "side_Å": 12.6, "film's_density_g/cm³": 6.14}, "site": "cell 1, site 109 (In4), an O that was chosen at random, apart from its cell's others", "that_O_in_the_perfect_film": {"its_metals_(and_how_many_O_each_has)": "In at 2.05 Å (5 O), In at 2.18 Å (6 O), In at 2.30 Å (6 O), In at 2.44 Å (7 O)", "Bader_charge_e": -1.27, "electron's_potential_energy_over_the_mean_at_O_eV": -0.18, "atoms_within_3.5_Å_xyz": "O 0.00 0.00 0.00; In 1.76 0.60 -0.86; In -1.98 0.31 -0.87; In 0.57 -1.73 1.40; In -0.15 1.45 1.95; O -0.73 -0.62 2.58; O -2.26 1.32 1.22; O 1.94 1.76 1.26; O 1.14 -2.63 -0.93; O -0.99 -2.83 0.42; O -1.35 -0.54 -2.86; O 2.42 -0.85 1.99; O -3.10 -1.11 0.27; O -0.30 3.27 0.49; O 1.63 2.61 -1.52; O -2.02 2.37 -1.50"}, "cell's_gap_eV": {"r²SCAN": 1.48, "HSE06": 2.46, "DD-PBE0": 3.38, "HISS": 3.41, "HSE06, relaxed": 2.51}, "calculated_static_permittivity_in_the_correction": 13.7, "charges": [{"charge": "+2", "starting_structures": "29, of which 5 went to another place or bonding", "film's_change": {"furthest_move": "In by 1.78 Å", "move_over_0.5_Å": "5 In and 4 O", "bonds_broken": "4 In–O", "bonds_made": "5 In–O"}, "atoms_within_3.5_Å_xyz": "In 0.72 -1.91 1.42; O -0.59 -0.56 2.35; In -2.24 0.46 -1.04; In -0.04 1.51 2.03; O -2.08 1.30 1.03; O 1.14 -2.63 -0.79; O -1.00 -2.81 0.50; O -0.15 3.13 0.46; O -1.42 -0.45 -2.81; O 2.47 -0.86 1.88; O 2.22 2.03 1.23; O -3.11 -1.10 0.12; O 1.69 2.39 -1.83; Si -0.31 -3.34 -0.86", "formation_energy_eV": {"r²SCAN": 3.76, "HSE06": 3.76, "DD-PBE0": 4.57, "HISS": 4.77, "HSE06, relaxed": 3.88}, "of_which_the_images'_correction_in_r²SCAN_eV": 0.38, "a_lower_form_one_hop_away": {"hop": "the vacancy moves", "barrier_in_r²SCAN_eV": 0.78, "formation_energy_eV": {"r²SCAN": 2.88, "HSE06": 2.93, "DD-PBE0": 3.76, "HISS": 4.0, "HSE06, relaxed": 3.03}}}, {"charge": "+1", "starting_structures": "5, of which 1 gave electrons to the conduction band", "trapped_electrons": {"of_the_highest_filled_level": "In with 4 O has 34% (and gains 0.49 e), In with 5 O has 6% (and gains 0.11 e)", "closest_of_those_metals": "In–In at 3.82 Å, against 3.75 in the perfect film"}, "film's_change": {"furthest_move": "In by 0.34 Å"}, "trapped_electrons'_Kohn–Sham_level_eV": {"r²SCAN": -1.03, "HSE06": -1.54, "DD-PBE0": -2.38, "HISS": -2.15, "HSE06, relaxed": -1.64}, "formation_energy_eV": {"r²SCAN": 4.0, "HSE06": 3.96, "DD-PBE0": 4.41, "HISS": 4.75, "HSE06, relaxed": 3.98}, "of_which_the_images'_correction_in_r²SCAN_eV": 0.11}, {"charge": "0", "starting_structures": "32, of which 3 gave electrons to the conduction band", "trapped_electrons": {"of_the_highest_filled_level": "In with 3 O has 28% (and gains 0.77 e), In with 5 O has 13% (and gains 0.33 e)", "closest_of_those_metals": "In–In at 3.15 Å, against 3.75 in the perfect film"}, "film's_change": {"furthest_move": "In by 0.60 Å", "move_over_0.5_Å": "1 In", "bonds_broken": "1 In–O"}, "atoms_within_3.5_Å_xyz": "In 1.28 0.29 -1.05; In -1.88 0.35 -0.95; In 0.58 -1.94 1.64; In -0.14 1.56 2.08; O -0.68 -0.56 2.49; O -2.15 1.34 1.18; O 1.87 1.76 1.40; O -0.92 -2.78 0.40; O 1.16 -2.59 -1.03; O -3.03 -1.07 0.22; O 2.38 -0.91 2.04; O -1.36 -0.53 -2.97; O 1.58 2.49 -1.54; O -0.26 3.33 0.52; O 3.31 -0.20 -0.77; Si -0.26 -3.34 -0.96", "trapped_electrons'_Kohn–Sham_level_eV": {"r²SCAN": -1.02, "HSE06": -1.55, "DD-PBE0": -2.38, "HISS": -2.09, "HSE06, relaxed": -1.67}, "formation_energy_eV": {"r²SCAN": 3.45, "HSE06": 3.14, "DD-PBE0": 3.19, "HISS": 3.53, "HSE06, relaxed": 3.11}}], "level_(+2/0)_from_the_conduction_edge_eV": {"r²SCAN": -0.16, "HSE06": -0.31, "DD-PBE0": -0.69, "HISS": -0.62, "HSE06, relaxed": -0.38}, "that_level_with_the_lower_forms_one_hop_away_eV": {"r²SCAN": 0.28, "HSE06": 0.1, "DD-PBE0": -0.28, "HISS": -0.24, "HSE06, relaxed": 0.04}, "stable_charge_at_the_conduction_edge,_before_any_hop": {"r²SCAN": "0", "HSE06": "0", "DD-PBE0": "0", "HISS": "0", "HSE06, relaxed": "0"}, "those_methods_agree_on_it": true, "levels_with_every_charge_at_the_chosen_site_eV": {"(+2/+1)": {"r²SCAN": 0.24, "HSE06": 0.2, "DD-PBE0": -0.17, "HISS": -0.02, "HSE06, relaxed": 0.1}, "(+1/0)": {"r²SCAN": -0.55, "HSE06": -0.82, "DD-PBE0": -1.22, "HISS": -1.23, "HSE06, relaxed": -0.87}}, "correlation_energy_U_there,_the_second_electron's_level_less_the_first's_eV": {"r²SCAN": -0.79, "HSE06": -1.02, "DD-PBE0": -1.05, "HISS": -1.21, "HSE06, relaxed": -0.97}, "notes": ["At charge +2, the film doesn't go back once the defect is undone, but in r²SCAN stays 0.08 eV over where it began.", "In r²SCAN, HSE06 and relaxed HSE06, the other charge is the stable one after that hop."], "note_on_the_runs": "A run of rough relaxations has up to four, with the time of all and the steps of the longest.", "run_times": ["rough r²SCAN relaxations of a search, in our DFT code, 31 runs (154 to 155 atoms): 87 to 2,358 s each on 4 vCPUs (AMD EPYC, Intel Xeon).", "relaxations with a learned potential, and not DFT, 2 runs (154 atoms): 7 to 14 s each on one shared H100.", "r²SCAN relaxation and single point, in our DFT code, 5 runs (154 to 155 atoms): 134 to 308 s each on 8 vCPUs (AMD EPYC, Intel Xeon).", "single points in HSE06, DD-PBE0, HISS, with the search for lower states, in our DFT code, 4 runs (154 to 155 atoms): 35 to 75 s each on one H100.", "HSE06 relaxation and single point, in our DFT code, 4 runs (154 to 155 atoms): 20 to 40 s each on one H100.", "the molecule O₂ in each method, in our DFT code (2 atoms): 195 s on 8 vCPUs (AMD EPYC).", "r²SCAN force constants by finite differences, in our DFT code (155 atoms): 217 s on 8 vCPUs (AMD EPYC).", "single points in r²SCAN, HSE06, DD-PBE0, HISS, with the search for lower states, in our DFT code (155 atoms): 99 s on one H100.", "single points in HSE06, with the search for lower states, in our DFT code (155 atoms): 33 s on one H100."]}